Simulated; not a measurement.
{"formula": "La8Sb3P3", "space_group": "C2", "property": "electric field gradients and quadrupole couplings", "method": {"name": "r²SCAN+rVV10", "program": "dft", "known_error": "In our tests on 74 crystals, none a known magnet or with a U, 83 quadrupole couplings lay typically 10% from the measured ones, but small ones can be far off, and in four salts with nearly degenerate d orbitals Fe's Mössbauer splittings were mostly 1.6 to 3 times too large."}, "notes": ["The gradients are for atoms at rest. Vzz is the tensor's principal value of largest size. A coupling is the size of eQVzz/h, for the isotope's tabulated quadrupole moment Q (Stone, IAEA, INDC(NDS)-0833, 2021). A site's number counts its element's sites in the structure's order.", "Spin–orbit coupling is left out, which can move the gradients at and beside Sb. In our tests it moved some heavy elements' by next to nothing, and Bi's in Bi₂Se₃ by over half.", "The gradients are those of the magnetic state, whose order, uneven filling of the orbitals or slight distortion can give a site a gradient or an asymmetry that the structure's symmetry forbids. Where it makes a site's atoms differ, the largest is given. An NQR line leaves out the hyperfine field of that order, which would split it."], "caution": "The crystal's structure or ground state is in some doubt; see the notes after the results.", "values": {"sites": {"La1": {"Vzz_1e21_V_per_m2": 7.68, "asymmetry": 0.67, "isotope": "139La", "quadrupole_coupling_size_MHz": 38.2, "highest_NQR_line_MHz": 7.8}, "La2": {"Vzz_1e21_V_per_m2": 8.21, "asymmetry": 0.66, "isotope": "139La", "quadrupole_coupling_size_MHz": 40.9, "highest_NQR_line_MHz": 8.36}, "La3": {"Vzz_1e21_V_per_m2": 12.2, "asymmetry": 0.63, "isotope": "139La", "quadrupole_coupling_size_MHz": 60.6, "highest_NQR_line_MHz": 12.4}, "La4": {"Vzz_1e21_V_per_m2": 7.34, "asymmetry": 0.8, "isotope": "139La", "quadrupole_coupling_size_MHz": 36.6, "highest_NQR_line_MHz": 7.3}, "Sb1": {"Vzz_1e21_V_per_m2": -5.52, "asymmetry": 0.36, "Vzz_axis": "at 14° to its shortest bond (to La)", "isotope": "121Sb", "quadrupole_coupling_size_MHz": 72.4, "highest_NQR_line_MHz": 21.2}, "Sb2": {"Vzz_1e21_V_per_m2": 5.33, "asymmetry": 0.72, "Vzz_axis": "at 82° to its shortest bond (to La)", "isotope": "121Sb", "quadrupole_coupling_size_MHz": 70.0, "highest_NQR_line_MHz": 19.4}, "P1": {"Vzz_1e21_V_per_m2": 2.66, "asymmetry": 0.31}, "P2": {"Vzz_1e21_V_per_m2": 3.46, "asymmetry": 0.19}}}, "structure": {"cell": {"a": 13.15, "b": 9.295, "c": 9.302, "beta": 133.96}, "sites": [["La", "4c", 0.0759, 0, 0.4011], ["La", "4c", 0.0814, 0.6163, 0.2769], ["La", "4c", 0.161, 0.3748, 0.7135], ["La", "4c", 0.1916, 0.228, 0.1386], ["Sb", "2a", 0, 0.9195, 0], ["Sb", "4c", 0.2437, 0.5548, 0.1098], ["P", "2b", 0, 0.6887, 0.5], ["P", "4c", 0.128, 0.3053, 0.3737]], "relaxed_in": "r²SCAN+rVV10", "starting_structure": "a guess, made by putting other elements into another crystal's structure, and relaxing or resizing it with learned potentials"}, "ground_state": {"method": "r²SCAN+rVV10", "program": "dft", "energy_above_hull_meV_per_atom": 61, "magnetic_order": "ferromagnetic", "kind_of_order_is_decided_in_this_method": false}, "notes_on_the_results": {"notes": ["By Löwdin's projections, Sb1's p orbital along the axis of Vzz holds 1.28 electrons, and the two across it 1.25 each on average; Sb2's p orbital along the axis of Vzz holds 1.26 electrons, and the two across it 1.26 each on average. These counts move charge from anions to cations, so they compare only between sites with like neighbours, and to about 0.03 electron. In our tests an imbalance of under 0.2 electron followed the gradient poorly.", "At La1, La2, La3, La4, P1 and P2, a coarser mesh of k-points may change the gradient by up to a quarter, or by 0.04 × 10²¹ V/m² where it is small.", "The remaining notes are on the crystal's structure and ground state.", "The magnetic order is undecided, since a rougher run with opposed spins, which are slight within the atomic spheres, ended near or below parallel spins and wasn't followed up. DFT often gives a metal weak moments that the real one lacks, so this one's may not be real."]}, "run_times": {"this_property": ["r²SCAN+rVV10 single point with electric field gradients, 2 runs (14 atoms, spin-polarised): 5.1 min (6×6×6 k-mesh) and 8.4 min (500 k-points) on 16 vCPUs (Intel Xeon).", "r²SCAN+rVV10 single point (14 atoms, 6×6×6 k-mesh, spin-polarised): 1.7 min on 16 vCPUs (AMD EPYC).", "Together these used 4.1 vCPU-hours."]}}